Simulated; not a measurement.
{"formula": "LaYMg6", "space_group": "R-3m", "property": "optical response and colour of a metal", "method": {"name": "r²SCAN", "program": "dft", "known_error": "In our tests on 21 metals, its reflectance near 633 nm missed the measured one by 4 percentage points in the median, but by 19 to 28 in copper, TiN and AuAl₂, and in an earlier test by 38 in VN."}, "notes": ["The spectrum is that of independent particles, without local fields or spin–orbit coupling. The free electrons' damping isn't calculated, but taken as 0.1 eV. The transitions between bands are smeared by 0.1 eV, and their lifetimes, which would smooth peaks and dips, are left out.", "A reflectance is a flat surface's at normal incidence, and the colour is that of its mirror reflection in daylight. They and ε are means over polarisations. The film is free-standing and has that mean ε, and the sunlight is AM1.5G. The sphere is far smaller than the wavelength, and a value for a range is a mean over photon energy. The dip is the lowest clear local minimum from 390 to 750 nm, and its place is only rough.", "r²SCAN misplaces the f levels of La, so the transitions from or to them are unreliable.", "The lowest plasmon is taken as the first energy at which ε₁ rises through zero with an ε₂ under 2, or under 5 if that zero is sharp. The strongest peak of energy loss can lie far higher. Over 8 eV ε₁ often grazes zero, so the plasmon can be many eV wide, and another zero could have counted. Its energy hasn't been tested against measurement."], "caution": "The crystal's structure or ground state is in some doubt; see the notes after the results.", "structure": {"cell": {"a": 5.229, "c": 25.738}, "sites": [["La", "3a", 0, 0, 0], ["Y", "3b", 0, 0, 0.5], ["Mg", "6c", 0, 0, 0.1268], ["Mg", "6c", 0, 0, 0.2487], ["Mg", "6c", 0, 0, 0.3775]], "relaxed_in": "r²SCAN", "starting_structure": "a calculated one from the Materials Project"}, "values": {"unscreened_plasma_energy_of_free_electrons_eV": 4.0, "polarisation_of_plasmon_and_onset": "none, as they are those of the mean ε", "lowest_plasmon_eV": 11.13, "interband_onset_eV": null, "reflectance_percent": {"450 nm": 66, "550 nm": 63, "633 nm": 56, "650 nm": 55}, "permittivity_at_633_nm": {"ε1": 0.19, "ε2": 23}, "dip_in_reflectance": {"wavelength_nm": 720, "reflectance_percent": 54}, "interband_ε2": {"0.5 eV": 12, "0.75 eV": 19, "1 eV": 31, "1.25 eV": 32, "1.5 eV": 24, "2 eV": 23, "3 eV": 7.8, "5 eV": 5.0}, "colour_CIELAB": {"L*": 83, "a*": -5, "b*": -3, "C*": 5}, "sunlight_absorbed_by_an_opaque_piece_percent": 40, "daylight_through_a_10_nm_film_percent": 18, "width_of_hyperbolic_range_eV": 0.0, "absorption_of_a_small_sphere_in_water_um2_per_um3": {"400 to 700 nm": 17, "700 to 1350 nm": 5.2}, "mean_interband_ε2_from_800_to_2500_nm": 25}, "ground_state": {"method": "r²SCAN", "program": "dft", "energy_above_hull_meV_per_atom": 4, "magnetic_order": "none"}, "notes_on_the_results": {"notes": ["The free electrons' plasma energy is 4.00 eV (4.0 across c and 4.1 along c). The mean ε₁ first rises through zero at 0.71 eV, but with an ε₂ of 22 that is too damped to count as a plasmon. The lowest zero that is sharp, or has little loss, is the plasmon at 11.13 eV.", "Up to 8 eV, the mean ε₂ of the transitions between bands has a local peak of 36 at 1.1 eV. It is already over 1 at 0.3 eV, the lowest energy that is looked at, so no onset is given. A clear window, in which it stays under 1 just above the plasmon, is looked for only where the plasmon lies under 5 eV.", "The absorption of a small sphere of it in water has no strong, clear peak between 0.5 and 5 eV, but rises to 97 μm² per μm³ by 5 eV. The sphere's plasmon needs ε₁ near −3.5 and a small ε₂.", "From 1.95 eV to 2.06 eV, ε₁ is negative for one polarisation and positive for another, and that is the widest of several such stretches. But to count as hyperbolic it has to be larger in size than ε₂ in both, and no such range is 0.05 eV wide. Within that stretch it comes nearest at 2.03 eV, where ε is −0.53 + 24i across c and 0.45 + 24i along c.", "The remaining notes are on the crystal's structure and ground state.", "Learned potentials relaxed some other structures of this formula and put them higher, and DFT didn't calculate them, so one may still be lower."]}, "run_times": {"this_property": ["r²SCAN single point with independent-particle optics (8 atoms, 338 k-points, 74 empty bands, k·p interpolation between the k-points): 36 min on 4 vCPUs (AMD EPYC)."]}}